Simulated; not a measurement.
{"material": "amorphous Ga₈₃Zr₁₇ oxide", "nominal_atomic_percent": {"Ga": 32.11, "O": 61.32, "Zr": 6.58}, "how_its_cells_were_made": "The learned potential PET-MAD-S 1.6 cooled 6 melts of about 100 atoms (starting temperature 2800 to 3200 K) at 61 to 71 K/ps, with its pressure corrected to DFT's, to 45% of their starting temperature, and then to 300 K in a few ps. VASP, in r²SCAN+rVV10 without spin, then relaxed each glass's atoms and volume at 0 K. Springs kept the hot anions from pairing. So fast a quench leaves more disorder than a real glass has, and the composition may really crystallise or unmix.", "cell": "Number 2 of 6. One cell's values scatter about the glass's.", "atoms_in_the_cell": {"Ga": 32, "O": 60, "Zr": 6}, "structure": {"method": "A learned potential's quench, last relaxed in r²SCAN+rVV10 by our DFT code.", "cubic_cell_side_angstrom": 10.428, "positions_angstrom": {"Ga": [[1.87, 4.78, 4.09], [6.85, 0.19, 1.12], [7.76, 8.37, 3.32], [9.76, 5.55, 5.35], [5.06, 6.56, 9.94], [9.96, 2.91, 6.32], [1.19, 3.2, 1.07], [6.99, 5.99, 6.62], [1.43, 7.55, 6.23], [3.75, 8.84, 8.03], [0.09, 9.74, 4.32], [2.01, 2.74, 8.16], [2.73, 2.12, 4.0], [1.9, 6.22, 0.07], [1.67, 7.61, 2.96], [7.34, 1.7, 6.46], [1.55, 0.42, 6.82], [3.62, 5.61, 7.23], [7.32, 5.33, 3.22], [5.83, 1.38, 3.64], [6.97, 3.76, 8.93], [3.52, 9.49, 4.57], [4.89, 1.33, 8.54], [3.88, 1.49, 1.13], [7.59, 7.23, 0.76], [9.81, 5.73, 1.95], [5.01, 3.99, 5.05], [3.47, 9.15, 1.03], [6.06, 8.99, 5.6], [0.59, 0.13, 1.73], [9.02, 8.85, 6.41], [4.06, 3.89, 9.96]], "O": [[0.68, 4.95, 0.8], [10.09, 4.67, 7.06], [4.09, 7.01, 8.37], [5.55, 4.92, 3.58], [8.59, 2.15, 5.1], [1.22, 2.27, 6.55], [8.7, 4.25, 2.48], [9.1, 6.34, 0.25], [10.43, 3.9, 4.67], [6.0, 2.43, 5.15], [2.57, 0.59, 5.01], [8.49, 6.79, 2.81], [7.12, 7.84, 6.74], [8.52, 3.43, 9.85], [6.22, 2.44, 7.81], [0.48, 6.09, 3.51], [7.53, 8.95, 1.59], [6.14, 7.73, 4.04], [10.12, 10.0, 0.21], [0.54, 3.21, 9.21], [5.36, 10.21, 4.34], [7.36, 1.37, 2.54], [5.28, 5.23, 6.42], [5.62, 4.82, 9.55], [3.2, 4.14, 8.28], [7.81, 5.25, 8.09], [0.17, 0.95, 3.43], [1.74, 8.51, 4.69], [2.27, 5.95, 6.05], [2.96, 6.07, 3.22], [4.27, 2.05, 2.89], [3.53, 5.49, 0.34], [3.2, 3.66, 4.97], [2.83, 9.21, 9.66], [9.21, 8.89, 8.29], [6.68, 7.62, 9.59], [1.67, 3.22, 2.89], [4.66, 7.72, 0.89], [5.23, 9.94, 8.49], [2.72, 2.73, 0.26], [3.52, 8.58, 2.94], [0.26, 8.94, 2.68], [2.43, 0.29, 1.54], [8.88, 1.99, 7.61], [0.72, 0.51, 8.59], [7.91, 5.41, 5.11], [6.4, 6.07, 1.59], [3.18, 1.29, 7.89], [7.64, 0.43, 9.87], [0.87, 6.67, 9.02], [5.02, 0.0, 1.13], [4.28, 8.72, 6.15], [1.72, 7.77, 1.02], [1.9, 8.91, 7.4], [10.21, 1.98, 1.15], [10.39, 10.15, 6.08], [8.61, 9.26, 4.59], [7.19, 10.26, 6.65], [5.05, 2.25, 10.16], [10.03, 7.26, 6.08]], "Zr": [[9.74, 5.0, 9.05], [9.58, 1.48, 9.51], [4.77, 6.79, 2.72], [9.25, 2.45, 3.26], [7.21, 9.27, 8.6], [0.78, 8.91, 9.36]]}}, "density": {"method": "The volume that VASP's r²SCAN+rVV10 gave after the learned potential's quench.", "known_error": "It was 4% from the measured density (root mean square) in 45 oxide glasses and dense films.", "g_per_cm3": 5.47}, "thermal_conductivity": {"method": "Calculated by the harmonic theory of Allen and Feldman, in r²SCAN+rVV10 without spin, by our plane-wave PAW DFT code. That relaxed the cell's atoms again at its volume, to 0.003 eV/Å, and found its force constants by perturbation theory, at 500 eV and Γ. They were interpolated to 4×4×4 wavevectors, with the long-ranged forces of the Born charges. A mode's diffusivity sums its couplings to the others by the heat flux, and we gave that sum's delta function a Gaussian's standard deviation of 1.1 meV, which is four spacings of the lower half of the modes. The modes have Bose–Einstein statistics, and the structure is frozen at every temperature. Anharmonicity, the long free paths of sound waves, any electrons' heat and a film's interfaces are left out.", "known_error": "It usually reads low, and it failed its check on films. For about 55 bulk oxide glasses at room temperature, it gave a median 0.8 of the measured value, and 0.65 to 1.1 for eight in ten. About a quarter of those were measured as diffusivities, which we multiplied by our own heat capacities. For 19 oxide and nitride films the median was 0.8 too, but that range was 0.5 to 1.6, and it predicted the changes between one laboratory's films no better than assuming none. In–Zn and In–Ga–Zn oxides read 0.45 to 0.75, and no oxide of Hf or Zr could be checked. Other temperatures are nearly unchecked, and the cold values can be much lower still, as Si₃N₄'s was at 100 K.", "at_300_k_w_per_m_k": 1.0, "along_x_y_and_z_at_300_k_w_per_m_k": [1.03, 0.99, 0.99], "by_temperature_w_per_m_k": {"100 K": 0.511, "150 K": 0.708, "200 K": 0.843, "250 K": 0.937, "300 K": 1.0, "400 K": 1.08, "500 K": 1.13, "600 K": 1.16}}, "dielectric_response": {"method": "Perturbation theory in r²SCAN+rVV10 by our DFT code, on a shifted 2×2×2 mesh, with the ions' part from the harmonic modes at Γ. One soft mode can dominate that part in a cell.", "known_error": "These weren't themselves checked against measurements. In 356 oxide cells both constants were a median 2% above those of a method in VASP, whose static constant erred by about 25% against measured oxides. That one was 1.6 to 1.8 times too high for five of nine films with much La or Zr, and only 0.4 to 0.6 of the four highest measured constants, those of Nb₂O₅, SrTa₂O₆, LaLuO₃ and a bismuth borate.", "electronic_dielectric_constant": 3.85, "static_dielectric_constant": 16.6, "mean_born_charges_e": {"Ga": 3.05, "O": -2.12, "Zr": 4.94}}, "run_times": ["r²SCAN+rVV10 relaxation, perturbation theory with a field and Allen–Feldman sums in our DFT code (98 atoms): 494 s on 16 vCPUs (AMD EPYC)."]}